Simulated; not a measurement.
{"formula": "Zn4Te3Se", "space_group": "P-43m", "property": "point defect", "of": {"defect": "Te on Se's site"}, "method": {"name": "DD-RSH-CAM supercell at one k-point, with the atoms held where r²SCAN+rVV10 left them after a search in PBEsol, and corrected for its size", "program": "VASP 6.6.1, with our DFT code for the band gap and the permittivities, and pydefect 0.10.1 for the correction", "known_error": "This sort of defect wasn't checked systematically, but donors' levels deeper than 0.1 eV were 0.4 eV from measured ones on average, and anion vacancies' 0.2 eV."}, "notes": ["Charges from +2 to −2 were calculated, in a supercell of 48 atoms whose images lie 10.3 Å apart. There, at one mean-value k-point, away from Γ, VASP relaxed twelve defect structures with PBEsol, and then, with r²SCAN+rVV10, the best at each charge that the defect held. A relaxation stops, often at its first step in the second functional, once it is predicted to gain under 4 meV more in the first or 8 meV in the second, and that gain is counted. One that runs out of steps may have up to 50 meV left. The size correction (after Kumagai and Oba) uses a static permittivity of 10.2.", "An electron that might trap itself beside it wasn't sought. Only the nearest neighbours are listed, so longer bonds may be left out.", "The remaining notes are on the crystal's structure and ground state.", "The gap in r²SCAN+rVV10 is typically 20 to 30% too narrow, by our tests.", "With spin–orbit coupling a gap in r²SCAN+rVV10 is usually too narrow, so it needn't be nearer the real one than the gap without."], "structure": {"cell": {"a": 5.974}, "sites": [["Zn", "4e", 0.2406, 0.2406, 0.2406], ["Te", "3c", 0, 0.5, 0.5], ["Se", "1a", 0, 0, 0]], "relaxed_in": "r²SCAN+rVV10", "starting_structure": "an ordered model of a disordered alloy, made by putting other elements into a structure from the Materials Project or the Crystallography Open Database and relaxing it with the learned potential PET-OMat"}, "values": {"host_band_gap_eV": 2.53, "stable_charges": [0], "transition_levels": []}, "ground_state": {"method": "r²SCAN+rVV10", "program": "our DFT code", "energy_above_hull_meV_per_atom": 18, "magnetic_order": "none"}, "notes_on_the_results": {"notes": ["VASP then ran DD-RSH-CAM on one of the defect's structures and on the perfect cell, with the atoms held. Those are the states that were stable in r²SCAN or might become so, and the hybrid hasn't tested any other charge. The valence-band top is the perfect cell's highest level, moved by r²SCAN's step from its k-point to the true top, and the gap of 2.5 eV is DD-RSH-CAM's by our DFT code. These values leave out spin–orbit coupling, which narrows the ground state's gap by 0.24 eV. DD-RSH-CAM's share of exact exchange falls from 100% at short range to 13% at long range, which is the inverse of the crystal's electronic permittivity, and is half way between at 0.4 Å.", "The defect is neutral at every Fermi level, with no level found in the gap. No positive state was found to be stable in the gap. No negative state was found to be stable in the gap.", "Counting from the valence-band top, the study from r²SCAN+rVV10's energies, in HSE06's gap of 2.1 eV, has no level in the gap.", "At a charge of 0, it has 4 Zn at 2.63 Å, where Se had 4 Zn at 2.49 Å."]}, "run_times": {"this_property": ["Our DFT code, r²SCAN DFPT permittivity and Born charges with their ground state (8 atoms, 5×5×5 k-mesh, 5×5×5 k-mesh for the density and further k-points of its own for the field's response): 55 s on 4 vCPUs (AMD EPYC).", "Our DFT code, RPA@r²SCAN dielectric matrix at one q-point with its ground state (8 atoms, 4 k-points, 890 empty bands, 150 eV screening cutoff): 13 s on 16 vCPUs (AMD EPYC).", "Our DFT code, DD-RSH-CAM single point (8 atoms, 54 k-points): 23 s on 16 vCPUs (AMD EPYC).", "Our DFT code, DD-RSH-CAM's screened stand-in single point with band energies (8 atoms, 54 k-points, bands at 1 k-point): 30 s on 16 vCPUs (AMD EPYC).", "Our DFT code, r²SCAN single point, 2 runs (8 atoms): 5 s (54 k-points) and 8 s (256 k-points) on 4 vCPUs (AMD EPYC 9R45).", "Our DFT code, r²SCAN single point with band energies, 3 runs (8 atoms): from 6 s (5×5×5 k-mesh, bands at 4 k-points) to 14 s (54 k-points, bands at 19 k-points) on 4 vCPUs, summing to 33 s.", "Our DFT code, HSE06 single point with band energies (8 atoms, 54 k-points, bands at 1 k-point): 15 s on 16 vCPUs (AMD EPYC).", "Our DFT code, r²SCAN DFPT Γ-point phonons, permittivity and Born charges with their ground state (8 atoms, 5×5×5 k-mesh, 5×5×5 k-mesh for the density and further k-points of its own for the field's response): 30 s on 16 vCPUs (AMD EPYC).", "pydefect, finite-size charge corrections, 11 runs: 2 to 3 s each on 4 vCPUs (Intel Xeon), summing to 25 s.", "Its runs, timed or not, include those on the perfect crystal, and the semilocal search for the defect's structures."]}}